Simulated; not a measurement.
{"formula": "BiGaRuO6", "space_group": "P4_2nm", "property": "orbital make-up of the electronic states", "method": {"name": "r²SCAN, with Löwdin's projections of the states", "program": "our DFT code", "known_error": "In our tests on 61 crystals, our DFT code and VASP agreed within 0.05 eV on a centre and 1 point on a share nine times in ten, but another choice of orbitals often changes a share by 10 to 60% of itself, and typically moves a centre by 0.1 eV, or by 0.3 for an early metal's d and 0.7 for a metal's p."}, "notes": ["Our DFT code projects the states on free atoms' orbitals, made orthogonal by Löwdin's method, and our own script averages over energy, so counts and shares are approximate.", "A shell's centre is the mean energy of the middle 80% of its filled states, over all its element's atoms, and its marks are the means around their 10% and 90% points. Its count includes its share of the bonds, so a formally empty shell has one too.", "What a shell has below the lowest energy that is counted, as in the 2s bands of N, O and F, is left out, so its count can be short.", "Energies are from the valence-band top, and states are counted down to −12 eV, or −17 for Bi 6s and Ga 4s. A shell may have gaps between its marks, so its centre is a mean and needn't be a level. Weight in a distant band can pull a mark far out, and the centre too.", "The shares of the highest filled and the lowest empty state are means over any states that are degenerate with them. Those within 0.3 eV can differ, since a flatter band nearby can outweigh that state.", "The rest of the states lies in shells that aren't named, such as most elements' outer s, or in no orbital, as between the atoms. Most metals' empty p shells aren't projected on, so their neighbours' counts and shares take in part of that weight.", "These states are calculated without spin–orbit coupling, which would split Bi 6p.", "The remaining notes are on the crystal's structure and ground state.", "The magnetic orders were compared without spin–orbit coupling, which is strong on Ru, and can change which is lowest.", "r²SCAN can choose the wrong magnetic order, or give one to a crystal that really has none."], "caution": "The crystal's structure or ground state is in some doubt; see the notes after the results.", "structure": {"cell": {"a": 4.68, "c": 9.48}, "sites": [["Bi", "2a", 0, 0, 0], ["Ga", "2a", 0, 0, 0.3314], ["Ru", "2a", 0, 0, 0.6664], ["O", "4c", 0.1785, 0.1785, 0.498], ["O", "4c", 0.1974, 0.1974, 0.8185], ["O", "4c", 0.2023, 0.2023, 0.1757]], "relaxed_in": "r²SCAN", "starting_structure": "a calculated one from the Alexandria database"}, "values": {"filled_shells": {"Bi 6s": {"electrons_per_atom": 1.2, "centre_eV": -9.38, "lower_mark_eV": -10.4, "upper_mark_eV": -2.3}, "Bi 6p": {"electrons_per_atom": 1.1, "centre_eV": -5.18, "lower_mark_eV": -7.0, "upper_mark_eV": -2.4}, "Ga 4s": {"electrons_per_atom": 0.5, "centre_eV": -6.9, "lower_mark_eV": -8.2, "upper_mark_eV": -3.5}, "Ga 4p": {"electrons_per_atom": 0.7, "centre_eV": -4.92, "lower_mark_eV": -6.7, "upper_mark_eV": -2.3}, "Ru 4d": {"electrons_per_atom": 5.7, "centre_eV": -3.57, "lower_mark_eV": -6.7, "upper_mark_eV": -0.4}, "O 2p": {"electrons_per_atom": 4.9, "centre_eV": -3.65, "lower_mark_eV": -6.7, "upper_mark_eV": -1.5}}, "shares_within_0.3_eV_of_the_valence_band_top_percent": {"Ru 4d": 57, "O 2p": 32, "Bi 6s": 5, "Bi 6p": 1, "Ga 4p": 1, "Ga 4s": 1, "the rest": 3}, "shares_within_0.3_eV_of_the_conduction_band_bottom_percent": {"O 2p": 45, "Bi 6s": 21, "Ru 4d": 19, "Ga 4s": 3, "Ga 4p": 1, "Bi 6p": 1, "the rest": 12}, "shares_of_the_highest_filled_state_percent": {"Ru 4d": 59, "O 2p": 30, "Bi 6s": 5, "Bi 6p": 1, "Ga 4p": 1, "the rest": 4}, "shares_of_the_lowest_empty_state_percent": {"O 2p": 42, "Bi 6s": 21, "Ru 4d": 20, "Ga 4s": 3, "Ga 4p": 1, "the rest": 13}}, "ground_state": {"method": "r²SCAN", "program": "our DFT code", "energy_above_hull_meV_per_atom": 42, "magnetic_order": "antiferromagnetic"}, "notes_on_the_results": {"notes": ["The remaining notes are on the crystal's structure and ground state.", "The ground state's band edges weren't searched for again with spin–orbit coupling, so its gap with that may be too wide.", "Without a U, the gap in r²SCAN of a compound with moments on an open d shell can be several times too narrow."]}, "run_times": {"this_property": ["Our DFT code, r²SCAN single point with density of states (36 atoms, 5×5×5 k-mesh, 9×9×9 k-mesh for the density of states, spin-polarised): 2.2 min on 16 vCPUs (AMD EPYC)."]}}